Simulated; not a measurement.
{"formula": "YbFeTeO6", "space_group": "P-31c", "property": "electric field gradients and quadrupole couplings", "method": {"name": "r²SCAN+U (U = 2.5 eV on Fe)", "program": "dft", "known_error": "In our tests on 74 crystals, none a known magnet or with a U, 83 quadrupole couplings lay typically 10% from the measured ones, but small ones can be far off, and in four salts with nearly degenerate d orbitals Fe's Mössbauer splittings were mostly 1.6 to 3 times too large."}, "notes": ["The gradients are for atoms at rest. Vzz is the tensor's principal value of largest size. A coupling is the size of eQVzz/h, for the isotope's tabulated quadrupole moment Q (Stone, IAEA, INDC(NDS)-0833, 2021).", "Spin–orbit coupling is left out, which can move the gradients at and beside Yb and Te. In our tests it moved some heavy elements' by next to nothing, and Bi's in Bi₂Se₃ by over half.", "The gradients are those of the magnetic state, whose order, uneven filling of the orbitals or slight distortion can give a site a gradient or an asymmetry that the structure's symmetry forbids. Where it makes a site's atoms differ, the largest is given. An NQR line leaves out the hyperfine field of that order, which would split it.", "The remaining notes are on the crystal's structure and ground state.", "r²SCAN binds trivalent Yb too weakly, by about 0.6 eV for each Yb atom beyond its usual error, and divalent YbCl₂ by 0.4, in our tests against measurement. It also puts Yb's filled 4f levels too high, which narrows the gap of a compound of divalent Yb or closes it.", "Beside the open 4f shell of trivalent Ce, Eu or Yb, the gap in r²SCAN+U usually opens at the 4f levels, and was 4 to 8 times too narrow in our tests on five oxides.", "r²SCAN+U can choose the wrong magnetic order, or give one to a crystal that really has none."], "caution": "The crystal's structure or ground state is in some doubt; see the notes after the results.", "structure": {"cell": {"a": 5.156, "c": 9.512}, "sites": [["Yb", "2b", 0, 0, 0], ["Fe", "2c", "1/3", "2/3", 0.25], ["Te", "2d", "2/3", "1/3", 0.25], ["O", "12i", 0.0141, 0.3656, 0.6375]], "relaxed_in": "r²SCAN+U (U = 2.5 eV on Fe)", "starting_structure": "a guess, made by putting other elements into another crystal's structure, and relaxing or resizing it with learned potentials"}, "values": {"sites": {"Yb": {"Vzz_1e21_V_per_m2": null}, "Fe": {"Vzz_1e21_V_per_m2": 2.6, "asymmetry": 0.0}, "Te": {"Vzz_1e21_V_per_m2": 1.91, "asymmetry": 0.0}, "O": {"Vzz_1e21_V_per_m2": 9.64, "asymmetry": 0.7, "Vzz_axis": "towards a neighbouring Te", "isotope": "17O", "quadrupole_coupling_size_MHz": 5.97, "highest_NQR_line_MHz": 1.66}}}, "ground_state": {"method": "r²SCAN+U", "program": "dft", "energy_above_hull_meV_per_atom": 2, "magnetic_order": "ferrimagnetic"}, "notes_on_the_results": {"notes": ["In 10²¹ V/m², Vzz comes out as −4.86 (asymmetry 0.00) at Yb. That isn't given as a value, since the f shell may be partly filled, and this calculation can't be relied on for which of its orbitals are filled.", "By Löwdin's projections, O's p orbital along the axis of Vzz holds 1.53 electrons, and the two across it 1.78 each on average. These counts move charge from anions to cations, so they compare only between sites with like neighbours, and to about 0.03 electron. In our tests such counts followed large changes of a gradient, but not always those of about 10%.", "The remaining notes are on the crystal's structure and ground state.", "The electrons with a U may settle in several states, and this is the lowest that a search found in this cell."]}, "run_times": {"this_property": ["r²SCAN+U single point with electric field gradients (18 atoms, 256 k-points, spin-polarised): 65 s on 16 vCPUs (Intel Xeon).", "r²SCAN+U single point (18 atoms, 256 k-points, spin-polarised): 67 s on 16 vCPUs (Intel Xeon).", "Together these used 35 vCPU-minutes."]}}